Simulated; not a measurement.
{"formula": "CaGe2O5", "space_group": "Pbam", "property": "point defect", "of": {"defect": "Ca on Ge's site", "site": ["Ge", "4h", 0.1086, 0.6458, 0.5]}, "method": {"name": "DD-RSH-CAM supercell at one k-point, with the atoms held where r²SCAN left them after a search in PBEsol (or, for a state with two separate holes, where PBEsol+U then moved them), and corrected for its size", "program": "VASP 6.6.1, with our DFT code for the band gap and the permittivities, and pydefect 0.10.1 for the correction", "known_error": "This sort of defect wasn't checked systematically, but donors' levels deeper than 0.1 eV were 0.4 eV from measured ones on average, and anion vacancies' 0.2 eV. No level for a second hole on a separate O was checked against measurement."}, "notes": ["VASP then ran DD-RSH-CAM on four of the defect's structures and on the perfect cell, with the atoms held. Those are the states that were stable in r²SCAN or might become so, and the hybrid hasn't tested any other charge. The valence-band top is the perfect cell's highest level, moved by r²SCAN's step from its k-point to the true top, and the gap of 6.4 eV is DD-RSH-CAM's by our DFT code. DD-RSH-CAM's share of exact exchange falls from 100% at short range to 27% at long range, which is the inverse of the crystal's electronic permittivity, and is half way between at 0.3 Å.", "In our tests on nine oxides of Zn, Cd or main-group metals, DD-RSH-CAM's gap was always wider than the measured one, by 0.7 eV on average. So this gap may be too wide, and levels may lie nearer one edge or both than is given.", "The remaining notes are on the crystal's structure and ground state.", "The measured crystal that matches it was made under high pressure, and may be only metastable at normal pressure.", "The gap in r²SCAN is typically 20 to 30% too narrow, by our tests."], "caution": "Some of these results are doubtful; see the notes after them.", "values": {"host_band_gap_eV": 6.44, "stable_charges": [0, -1, -2], "further_charges_may_be_stable": true, "transition_levels": [{"charges": "0/-1", "above_valence_band_eV": 2.54, "below_conduction_band_eV": 3.89}, {"charges": "-1/-2", "above_valence_band_eV": 3.13, "below_conduction_band_eV": 3.3}]}, "structure": {"cell": {"a": 7.314, "b": 8.294, "c": 5.722}, "sites": [["Ca", "4g", 0.1352, 0.3337, 0], ["Ge", "4e", 0, 0, 0.2466], ["Ge", "4h", 0.1086, 0.6458, 0.5], ["O", "4f", 0, 0.5, 0.2918], ["O", "4g", 0.1573, 0.0552, 0], ["O", "4h", 0.1567, 0.0719, 0.5], ["O", "8i", 0.1057, 0.7926, 0.2602]], "relaxed_in": "r²SCAN", "starting_structure": "a measured one from the Crystallography Open Database"}, "ground_state": {"method": "r²SCAN", "program": "our DFT code", "energy_above_hull_meV_per_atom": 0, "magnetic_order": "none"}, "notes_on_the_results": {"notes": ["Charges from +4 to −2 were calculated, in a supercell of 128 atoms whose images lie 11.4 Å apart. There, at one mean-value k-point, away from Γ, VASP relaxed 25 defect structures with PBEsol, and then, with r²SCAN, the best at each charge that the defect held. A relaxation stops, often at its first step in the second functional, once it is predicted to gain under 4 meV more in the first or 8 meV in the second, and that gain is counted. One that runs out of steps may have up to 50 meV left. The size correction (after Kumagai and Oba) uses a static permittivity of 9.2 to 10.8 by axis. Of two sites it is on the one that is lowest at a charge of −2, by 0.02 eV in PBEsol. Its other charges were started only there, and on another site its levels may differ.", "At a charge of 0, DD-RSH-CAM was also run on a state with two holes on separate O atoms and parallel spins, which PBEsol and r²SCAN seldom keep. For its structure, VASP relaxed the state at a charge of −1 in PBEsol with a Hubbard U of 7 eV on O's 2p shell. It then started a second hole on each of two likely O atoms nearby, in turn, and kept the lowest result. The atoms' moves as that hole settled were added to the structure that the hybrid has at −1, and the atoms were held there. No energy here includes the U. With its holes 3.1 Å apart, and 2.2 and 2.3 Å from the defect, it lies 0.32 eV below the search's own state at a charge of 0, and so is the one that counts. The search's state has no spin, and holds both holes in an O–O bond of 1.50 Å, a peroxide. The search may have missed a peroxide on another pair of O atoms that is lower than either state. That would put the second hole's level further above the valence-band top, and could leave the charge between the two levels unstable. The separate holes were calculated on no other pair of O atoms, nor with opposed spins, so a state with two holes may lie lower than any here. Nor was a third hole started on a further O, which might add a level.", "As the Fermi level rises through the gap, the defect's charge goes from 0 to −1, then −2. (0/−1) lies 2.54 eV above the valence-band top and 3.89 eV below the conduction-band bottom. (−1/−2) lies 3.13 eV above the valence-band top and 3.30 eV below the conduction-band bottom. No positive state was found to be stable in the gap.", "Counting from the valence-band top, the study from r²SCAN's energies, in HSE06's gap of 4.9 eV, has (0/−1) unsettled at 0.98 eV; (−1/−2) at 2.51 eV. That puts (−1/−2) 2.37 eV below HSE06's conduction-band bottom. That study's energy at a charge of −1 isn't plain r²SCAN's, whose self-interaction tends to spread a carrier. The trapped hole's energy is taken from its orbital, as calculated in the same structure without that carrier.", "At a charge of −2, it has 5 O at 2.11 to 2.19 Å, where Ge had 5 O at 1.82 to 1.87 Å. At a charge of −1, with one unpaired electron and 90% of the atoms' spin on two O, it has 5 O at 2.09 to 2.28 Å, where Ge had 5 O at 1.82 to 1.87 Å. At a charge of 0, with two unpaired electrons and 72% of the atoms' spin on two O, it has 5 O at 2.08 to 2.24 Å, where Ge had 5 O at 1.82 to 1.87 Å.", "At a charge of −1, DD-RSH-CAM leaves a force of 1.1 eV/Å, net of any in the perfect cell, on an atom, so that state might gain up to some tenths of an eV by relaxing. With self-interaction taken out, the study in r²SCAN traps a hole 2.51 eV from the valence-band top, at a charge of −1. Methods can differ by half an eV or more on such a carrier, even on one structure.", "At a charge of +1, r²SCAN's own state would be stable. It is left out, since this method can't put a further hole's energy on the same footing as the trapped first one's, so the defect may well turn positive.", "Except in the state with two separate holes, each charge's spin was chosen in PBEsol, at a k-point that splits degenerate levels, so a higher one may be the true one. Only the nearest neighbours are listed, so longer bonds may be left out."]}, "run_times": {"this_property": ["Our DFT code, r²SCAN DFPT permittivity and Born charges with their ground state (32 atoms, 24 k-points, further k-points of its own for the field's response): 35 s on 16 vCPUs (AMD EPYC).", "Our DFT code, RPA@r²SCAN dielectric matrix at one q-point with its ground state (32 atoms, 2 k-points, 1,448 empty bands, 150 eV screening cutoff): 47 s on 16 vCPUs (AMD EPYC).", "Our DFT code, DD-RSH-CAM single point (32 atoms, 16 k-points): 86 s on 16 vCPUs (AMD EPYC).", "Our DFT code, DD-RSH-CAM's screened stand-in single point with band energies (32 atoms, 16 k-points, bands at 1 k-point): 89 s on 16 vCPUs (AMD EPYC).", "Our DFT code, r²SCAN single point (32 atoms, 24 k-points): 15 s on 4 vCPUs (AMD EPYC).", "Our DFT code, HSE06 single point with band energies (32 atoms, 16 k-points, bands at 1 k-point): 75 s on 16 vCPUs (AMD EPYC).", "Our DFT code, r²SCAN single point with band energies (32 atoms, 60 k-points, bands at 4 k-points): 20 s on 4 vCPUs (AMD EPYC).", "Our DFT code, r²SCAN DFPT Γ-point phonons, permittivity and Born charges with their ground state (32 atoms, 24 k-points, further k-points of its own for the field's response): 90 s on 16 vCPUs (AMD EPYC).", "pydefect, finite-size charge corrections, 39 runs: 2 to 10 s each on 4 vCPUs, summing to 2.0 min.", "Its runs, timed or not, include those on the perfect crystal, and the semilocal search for the defect's structures."]}}